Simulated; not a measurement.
{"formula": "Mg2Ti2Pt3", "space_group": "R3m", "property": "relaxed structure and formation energy", "method": {"name": "r²SCAN", "program": "our DFT code", "known_error": "On alloys and other crystals with few anions or none in our tests, it missed measured formation enthalpies by 0.05 eV per atom and volumes by 1.5% on average. Its competing phases and elements may have used any of our builds. Put on one zero, their energies agreed within 0.13 meV per atom in nine of ten, but about one magnetic run in fifty ended in another state."}, "notes": ["A learned potential took the relaxation's first steps, and DFT finished it. No distortion of lower symmetry was looked for, except any that an order of spins or orbitals brings, so the crystal may be unstable against one.", "The hull is built from a list of measured and predicted phases of these elements, in the same method. Most of those were relaxed by a learned potential and then loosely by DFT, which in a few left the potential's cell as it was.", "In our tests the cohesive energies of 22 transition metals missed by 0.4 eV per atom on average, and a compound carries its elements' errors in proportion.", "A label such as Mg1 counts that element's sites, in the structure's order.", "The formation energy is relative to hcp Mg, ω-Ti (lower in r²SCAN than its usual form) and fcc Pt.", "Our list of phases has no other structure of this formula, so none was compared."], "caution": "Some of these results are doubtful; see the notes after them.", "values": {"formation_energy_eV_per_atom": -0.861, "energy_above_hull_meV_per_atom": 36, "cohesive_energy_eV_per_atom": 5.12, "band_gap_eV": 0.0, "states_at_fermi_level_per_eV_per_atom": 0.03, "unenhanced_sommerfeld_coefficient_mJ_per_K2_per_mol_of_atoms": 0.07, "density_g_per_cm3": 10.25, "volume_Å3_per_atom": 16.89, "magnetic_order": "none", "formation_energy_with_spin_orbit_eV_per_atom": -0.849, "band_gap_with_spin_orbit_eV": 0.0, "states_at_fermi_level_with_spin_orbit_per_eV_per_atom": null, "dimensions_of_bonding": 3, "is_polar": true, "nearest_neighbours_Å": {"Mg–Pt": 2.62, "Ti–Pt": 2.62}, "neighbours": {"Mg1": "7 Pt (3 at 2.63, 3 at 2.73 and 1 at 2.76 Å) and 3 Ti at 3.06 Å", "Mg2": "5 Pt (1 at 2.62, 3 at 2.72 and 1 at 2.74 Å) and 6 Ti (3 at 3.01 and 3 at 3.09 Å)", "Ti1": "7 Pt (3 at 2.65, 1 at 2.70 and 3 at 2.71 Å) and 3 Mg at 3.09 Å", "Ti2": "5 Pt (1 at 2.62 and 4 at 2.72 Å) and 6 Mg (3 at 3.01 and 3 at 3.06 Å)", "Pt1": "4 Mg (1 at 2.62 and 3 at 2.63 Å), 4 Ti (1 at 2.70 and 3 at 2.72 Å) and 3 Pt at 3.07 Å", "Pt2": "4 Ti (3 at 2.71 and 1 at 2.72 Å), 4 Mg (3 at 2.73 and 1 at 2.74 Å) and 6 Pt (3 at 3.07 and 3 at 3.08 Å)", "Pt3": "4 Ti (1 at 2.62 and 3 at 2.65 Å), 4 Mg (3 at 2.72 and 1 at 2.76 Å) and 3 Pt at 3.08 Å"}, "lowest_mixture_of_other_formulas": [{"formula": "Mg3TiPt2", "space_group": "Fd-3m", "share_of_atoms": 0.429, "formation_energy_eV_per_atom": -0.777, "structure_is_by_analogy": true}, {"formula": "MgTiPt2", "space_group": "P4/mmm", "share_of_atoms": 0.286, "formation_energy_eV_per_atom": -0.97, "structure_is_from": "Alexandria"}, {"formula": "TiPt", "space_group": "P2_1/m", "share_of_atoms": 0.286, "formation_energy_eV_per_atom": -1.005, "structure_is_by_analogy": true}], "energy_above_that_mixture_meV_per_atom": 36}, "structure": {"cell": {"a": 4.388, "c": 21.272}, "sites": [["Mg", "3a", 0, 0, 0], ["Mg", "3a", 0, 0, 0.4902], ["Ti", "3a", 0, 0, 0.2401], ["Ti", "3a", 0, 0, 0.747], ["Pt", "3a", 0, 0, 0.3671], ["Pt", "3a", 0, 0, 0.6191], ["Pt", "3a", 0, 0, 0.8701]], "relaxed_in": "r²SCAN", "before_relaxation": {"source": "a calculated one from the Open Quantum Materials Database", "space_group": "R3m", "cell": {"a": 4.393, "c": 21.286}, "sites": [["Mg", "3a", 0, 0, 0], ["Mg", "3a", 0, 0, 0.4885], ["Ti", "3a", 0, 0, 0.2382], ["Ti", "3a", 0, 0, 0.7465], ["Pt", "3a", 0, 0, 0.366], ["Pt", "3a", 0, 0, 0.6178], ["Pt", "3a", 0, 0, 0.8688]]}}, "notes_on_the_results": {"notes": ["The values with spin–orbit coupling rest on a further run, with no atom moved. All the others leave it out. In our tests on six compounds, our DFT code and VASP differed by 0.01 eV per atom on average in the coupling's effect on the formation energy. The states vary steeply with energy near the Fermi level, so their average can be far from the density at that level itself.", "The states at the Fermi level are averaged over about 0.1 eV. Its bands overlap so little that this average may be what gives it most of them, so they and the Sommerfeld coefficient are only rough.", "No moments survive from a start with parallel spins.", "Any gap is under 0.05 eV, as the valence and conduction bands touch or nearly do. They are at most 0.02 eV apart.", "With spin–orbit coupling it has no gap, as the valence and conduction bands overlap by at least 0.22 eV.", "Its bands, in r²SCAN, touch or overlap only slightly, and that functional can close a real gap."]}, "run_times": {"relaxation_and_ground_state": ["The learned potential PET-MAD, first guess at the structure, which DFT may not use (7 atoms): 12 s on 4 vCPUs (AMD EPYC).", "Our DFT code, r²SCAN single point, 4 runs (7 atoms): from 6 s (108 k-points, light settings) to 11 s (108 k-points, spin-polarised) on 4 vCPUs (AMD EPYC), summing to 36 s.", "Our DFT code, r²SCAN relaxation (7 atoms, 196 k-points, 5 steps): 15 s on 4 vCPUs (AMD EPYC).", "Our DFT code, r²SCAN single point with band energies, 3 runs (7 atoms, 196 k-points): from 9 s (bands at 11 k-points) to 16 s (bands at 99 k-points) on 4 vCPUs (AMD EPYC), summing to 35 s.", "Our DFT code, r²SCAN single point with band energies (7 atoms, 196 k-points, bands at 664 k-points): 16 s on 16 vCPUs (AMD EPYC).", "Our DFT code, r²SCAN single point with density of states (7 atoms, 196 k-points, 1,568-point k-mesh for the density of states): 27 s on 4 vCPUs (AMD EPYC).", "Our DFT code, r²SCAN+SOC single point with density of states (7 atoms, 196 k-points, 1,568-point k-mesh for the density of states): 41 s on 16 vCPUs (AMD EPYC).", "Our DFT code, r²SCAN+SOC single point with band energies (7 atoms, 196 k-points, bands at 11 k-points): 26 s on 4 vCPUs (AMD EPYC).", "Together these used 25 vCPU-minutes."]}}